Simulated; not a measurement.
{"what": "The least recoil energy that knocks Cl off a surface, as in sputtering and in the ion step of plasma atomic layer etching", "surface": "bare monoclinic HfO₂(-111), then modified (added HCl: 4 in the cell, or 3.1 per nm²)", "kick": "It's given to the Cl atom, along the outward normal.", "series": "Other records change the material, its ending, the modifier, its coverage, the kicked atoms or the angle.", "method": "Born–Oppenheimer molecular dynamics in plane-wave PAW DFT, with r²SCAN in VASP, a cutoff of 400 eV and no dipole correction. It has Γ alone, Gaussian smearing of 0.08 eV, whose free energy it follows, and the PAW files Cl, H, Hf_pv and O.", "search": "The kicked atoms are given one common velocity, and the rest start still, at 0 K. Velocity Verlet moves them on VASP's forces, with no thermostat and a time step that keeps each move under about 0.1 Å. As bonds stretch, the electrons are solved again from spin-polarised starts, and a lower state is taken. A trial near the threshold then goes back to about where that state became the lower. The energy that it still gains is added to the outward motion of the kicked atoms and their ligands. A trial ends once the leading atom has turned back, or has come clear, with whatever it carries, by 2.5 Å more than the covalent radii's sum and at least 4 Å, or by 0.8 Å less once it's over the whole slab and pulled by under 0.2 eV/Å. One that does neither in 1.6 ps or 700 steps, or that nears the slab's next image, counts as not leaving. One that is clear counts as leaving if it has energy to spare. That is its kinetic energy along the normal, less the binding that remains and the numerical drift of the total energy, of which a hot molecule, or one with atoms that weren't kicked, is charged only its rise's share. The binding comes from the slab and the fragment calculated apart, each neutral and as it stands. Kicks are tried until one that takes it off and one that doesn't lie within 6%. That assumes that a stronger kick never does less, which can fail where the atom runs into others or can take them with it. Where that seemed likely, a weaker kick was tried too.", "limits": "This is one site and one direction, and counts only the first flight. What leaves is taken to be neutral, and the electrons stay in their lowest state that was found. Their total spin is free to change, which a real flight may be too quick for, and would then cost more. There are no vibrations, which would spread the threshold, and no spin–orbit coupling, which would lower it for a heavy open-shell atom. It isn't the ion energy at which sputtering begins, since an ion passes on only part of its energy, and that has to be turned outwards.", "check_against_measurements": "Three thresholds in r²SCAN were checked against electron-beam damage. A threshold's largest part is the energy to free an atom, which was checked by 24 elements' cohesive energies, without zero-point or spin–orbit terms. In r²SCAN those are a mean of 0.36 eV (6%) off, and the differences between elements 0.51 eV (25%), of which 94% have the right sign. The three thresholds meet the marks that were set beforehand, and those differences miss theirs, of 20%. Neither check has a surface of this sort, so it's unchecked.", "slab": "Hf₃₆Cl₄H₄O₇₂, over 131 Å². The slab was cut from the bulk crystal, with 3 trilayers, of which the lowest is held. Its back is bare and relaxed. The modified layer is the lowest, in r²SCAN+rVV10 in our DFT code, of those that learned potentials proposed after 7,589 trial structures. A plasma leaves a layer that is less ordered, and often thicker. Its lattice is r²SCAN+rVV10's, from our DFT code. Its free atoms were relaxed in r²SCAN in VASP, to a largest force of 0.04 eV/Å.", "threshold_in_r²SCAN": {"eV": 5.95, "between_eV": [5.702, 6.016], "found": "where the spare energy vanishes, by interpolation", "the_Cl_leaves_just_above_it_as": "Cl", "ratio_to_the_frozen_removal_energy": 1.06}, "doubts": ["Some of these results are doubtful; see the notes after them."], "the_kicked_atoms": {"about": "In r²SCAN, before the kick. Bonds are judged by distance, up to 1.25 times the covalent radii's sum, but none is counted between a compound's cations, and only one for an H on a non-metal. Bader's charges scatter by about 0.1 e between like atoms.", "kicked_mass_Da": 35.5, "depth_of_the_Cl_under_the_highest_atom_Å": 0.0, "bonds_to_the_rest_Å": {"Cl–Hf": [2.49]}, "Bader_charges_e": {"the_kicked_Cl": -0.71, "mean_of_the_atoms_that_hold_it": {"Hf": 2.62}}, "the_slab's_gap_on_these_k_points_eV": 4.46}, "frozen_removal_energy": {"about": "The energy to take the kicked atoms far away with every atom frozen, theirs and the slab's, as single points on the r²SCAN structure. The slab and the free atoms are each neutral, and each the lowest that a few starting spins led to. The other methods start from r²SCAN's electronic states, and only rVV10 has long-range dispersion. Nothing relaxes, so it's more than a desorption energy.", "eV": {"r²SCAN": 5.63, "r²SCAN+rVV10": 5.74, "PBEsol": 5.7, "RPBE": 5.2, "HSE06": 5.58}, "the_methods": "agree that it costs energy", "spread_eV": 0.54, "spread_%_of_r²SCAN's": 9.6, "moments_in_r²SCAN_μB": {"free Cl": 1, "the slab that is left": 1.0}}, "trials_in_r²SCAN": [{"kick_eV": 5.702, "outcome": "Cl comes clear, but would fall back", "after_fs": 64, "steps_calculated": 43, "highest_rise_Å": 2.81, "kinetic_energy_along_the_normal_eV": 2.23, "binding_that_remains_eV": 2.42, "spare_eV": -0.24, "drift_of_the_total_energy_%_of_the_kick": 1.0}, {"kick_eV": 6.016, "outcome": "Cl leaves", "after_fs": 63, "steps_calculated": 42, "highest_rise_Å": 2.86, "kinetic_energy_along_the_normal_eV": 2.51, "binding_that_remains_eV": 2.39, "spare_eV": 0.06, "drift_of_the_total_energy_%_of_the_kick": 1.0}, {"kick_eV": 6.347, "outcome": "Cl leaves", "after_fs": 60, "steps_calculated": 40, "highest_rise_Å": 2.85, "kinetic_energy_along_the_normal_eV": 2.85, "binding_that_remains_eV": 2.4, "spare_eV": 0.39, "drift_of_the_total_energy_%_of_the_kick": 1.0}, {"kick_eV": 8.183, "outcome": "Cl leaves", "after_fs": 50, "steps_calculated": 34, "highest_rise_Å": 2.86, "kinetic_energy_along_the_normal_eV": 4.66, "binding_that_remains_eV": 2.39, "spare_eV": 2.21, "drift_of_the_total_energy_%_of_the_kick": 0.8}], "the_slowest_flight_that_left": {"about": "In r²SCAN, after the kick of 6.016 eV. The rise, the kinetic energy and the pull are along the normal, for the centre of mass of the kicked atoms with any ligands that hung on them, less any that have broken away. Their moment is that within the PAW spheres, which hold only part of it.", "columns": ["fs", "rise_Å", "kinetic_energy_eV", "the_cell's_potential_energy_eV", "pull_back_eV_per_Å", "moment_μB"], "rows": [[10.3, 0.57, 5.26, 0.75, 1.87, 0.0], [19.3, 1.04, 4.42, 1.55, 1.68, 0.0], [29.8, 1.53, 3.69, 2.28, 1.29, 0.0], [41.8, 2.04, 3.13, 2.81, 0.95, 0.0], [53.8, 2.52, 2.73, 3.18, 0.72, 0.0]], "hardest_pull_eV_per_Å": 1.9, "at_a_rise_of_Å": 0.65, "as_Cl_comes_clear": {"angle_from_the_normal_deg": 2, "kinetic_energy_of_its_sideways_motion_eV": 0.0, "kinetic_energy_of_the_slab_eV": 0.19, "largest_move_of_an_atom_of_the_slab_Å": 0.41}}, "least_energy_of_a_particle_that_could_give_the_kick": {"about": "By the kinematics of one elastic head-on collision, from the r²SCAN threshold. They hold only for one direct hit from behind the atom, as by an electron that has crossed a thin foil, and aren't thresholds for a plasma's ions.", "an_ion_eV": {"He": 16.3, "Ne": 6.44, "Ar": 5.97, "Kr": 7.12, "Xe": 8.89}, "an_electron_keV": 88.5}, "tests_of_the_method": {"The frozen removal energy in r²SCAN on a shifted 2×2 mesh": {"eV": 5.65, "difference_eV": 0.02, "difference_%": 0.3}, "The frozen removal energy in r²SCAN with harder or semicore PAW files at 600 eV": {"eV": 5.68, "difference_eV": 0.04, "difference_%": 0.8}, "The whole search in PBEsol, on the slab relaxed in it at the same lattice": {"eV": 5.8, "difference_eV": -0.16, "difference_%": -2.6, "between_eV": [5.782, 6.1]}, "The whole search in RPBE, on the slab relaxed in it at the same lattice": {"eV": 5.39, "difference_eV": -0.56, "difference_%": -9.4, "between_eV": [5.25, 5.539]}}, "structure": {"about": "In Å, with atoms counted from 0.", "cell": [[11.87, 0.0, 0.0], [-4.945, 11.033, 0.0], [0.0, 0.0, 24.1]], "symbols": ["O", "O", "O", "O", "O", "O", "O", "O", "O", "Hf", "Hf", "Hf", "O", "O", "O", "Hf", "Hf", "Hf", "Hf", "Hf", "Hf", "O", "O", "O", "Hf", "Hf", "Hf", "O", "O", "O", "O", "O", "O", "O", "O", "O", "O", "O", "O", "O", "O", "O", "O", "O", "O", "Hf", "Hf", "Hf", "O", "O", "O", "Hf", "Hf", "Hf", "Hf", "Hf", "Hf", "O", "O", "O", "Hf", "Hf", "Hf", "O", "O", "O", "O", "O", "O", "O", "O", "O", "O", "O", "O", "O", "O", "O", "O", "O", "O", "Hf", "Hf", "Hf", "O", "O", "O", "Hf", "Hf", "Hf", "Hf", "Hf", "Hf", "O", "O", "O", "Hf", "Hf", "Hf", "O", "O", "O", "O", "O", "O", "O", "O", "O", "Cl", "H", "Cl", "H", "Cl", "Cl", "H", "H"], "positions": [[-3.286, 10.529, 2.0], [2.319, 6.852, 2.0], [7.924, 3.174, 2.0], [4.985, 4.093, 2.448], [10.59, 0.416, 2.448], [-0.62, 7.771, 2.448], [4.385, 0.5, 2.553], [5.045, 7.855, 2.553], [-1.22, 4.177, 2.553], [-1.768, 9.662, 2.904], [3.837, 5.984, 2.904], [9.442, 2.306, 2.904], [2.559, 4.306, 2.949], [8.164, 0.628, 2.949], [-3.046, 7.983, 2.949], [3.79, 2.556, 3.16], [4.451, 9.911, 3.16], [-1.815, 6.234, 3.16], [0.645, 3.773, 3.445], [6.25, 0.095, 3.445], [6.91, 7.45, 3.445], [1.771, 1.988, 3.136], [2.431, 9.343, 3.136], [8.036, 5.665, 3.136], [0.579, 0.316, 3.425], [1.239, 7.671, 3.425], [6.844, 3.994, 3.425], [5.826, 2.098, 3.943], [6.486, 9.454, 3.943], [0.221, 5.776, 3.943], [0.09, 9.564, 4.154], [5.695, 5.886, 4.154], [-0.571, 2.208, 4.154], [-2.697, 10.416, 4.492], [2.908, 6.738, 4.492], [8.513, 3.06, 4.492], [3.74, 2.923, 5.126], [4.404, 10.273, 5.109], [-1.878, 6.578, 5.134], [1.043, 3.853, 5.508], [6.634, 0.174, 5.487], [7.309, 7.518, 5.497], [0.247, 0.295, 5.743], [0.891, 7.627, 5.731], [6.501, 3.961, 5.728], [5.49, 2.023, 6.031], [6.168, 9.377, 6.016], [-0.146, 5.721, 6.053], [4.207, 0.425, 6.152], [4.883, 7.788, 6.153], [-1.395, 4.106, 6.192], [0.36, 9.609, 6.253], [5.986, 5.939, 6.271], [-0.276, 2.284, 6.29], [-2.679, 10.874, 6.47], [2.942, 7.207, 6.452], [8.529, 3.518, 6.471], [-1.564, 9.043, 6.555], [4.058, 5.365, 6.568], [9.67, 1.685, 6.577], [2.821, 3.775, 6.768], [8.372, 0.121, 6.702], [-2.812, 7.453, 6.79], [1.787, 1.871, 7.094], [2.429, 9.199, 7.019], [8.022, 5.51, 7.082], [1.633, 5.599, 7.266], [7.247, 1.937, 7.248], [-3.983, 9.269, 7.258], [4.484, 2.802, 7.602], [5.107, 10.187, 7.566], [-1.12, 6.563, 7.645], [0.454, 10.155, 8.255], [6.002, 6.45, 8.302], [-0.178, 2.837, 8.319], [-2.373, 10.922, 8.559], [3.292, 7.288, 8.544], [8.868, 3.574, 8.59], [2.646, 3.828, 8.965], [8.022, 0.036, 8.803], [-3.239, 7.381, 8.898], [1.462, 1.712, 9.201], [2.139, 9.124, 9.153], [7.723, 5.407, 9.212], [0.178, 0.177, 9.208], [0.884, 7.533, 9.342], [6.449, 3.809, 9.305], [1.898, 5.751, 9.326], [7.679, 2.023, 9.418], [-3.59, 9.401, 9.42], [4.59, 3.02, 9.649], [5.151, 10.624, 9.488], [-1.125, 6.95, 9.741], [5.769, 1.376, 9.828], [6.348, 8.868, 9.841], [0.109, 5.107, 9.818], [-0.628, 10.789, 9.79], [5.006, 7.343, 9.786], [-1.296, 3.525, 9.849], [-1.576, 8.961, 9.927], [3.491, 6.091, 10.694], [9.707, 1.531, 9.942], [3.282, 1.562, 10.172], [3.899, 9.102, 10.228], [-2.343, 5.36, 10.183], [0.366, 2.556, 10.823], [0.964, 9.832, 10.812], [6.472, 6.201, 10.806], [8.516, 10.454, 11.701], [0.687, 9.097, 11.404], [4.633, 3.77, 12.029], [3.71, 5.463, 11.422], [-0.423, 7.198, 12.12], [8.22, 3.135, 11.659], [6.298, 5.564, 11.52], [0.379, 2.045, 11.644]], "held_atoms": [0, 1, 2, 3, 4, 5, 6, 7, 8, 9, 10, 11, 12, 13, 14, 15, 16, 17, 18, 19, 20, 21, 22, 23, 24, 25, 26, 27, 28, 29, 30, 31, 32, 33, 34, 35], "kicked_atoms": [112], "direction_of_the_kick": [0, 0, 1], "moves_of_over_0.2_Å_by_the_end_of_the_trial_at_6.016_eV": {"O 85": [0.02, -0.01, 0.24], "H 109": [0.23, 0.27, 0.2], "Cl 112": [0.0, 0.04, 2.86], "H 114": [0.12, 0.15, 0.1], "H 115": [0.18, 0.32, 0.08]}}, "notes_on_the_results": {"doubts": ["At 6.016 eV, Cl came clear with no moment, though it has an odd number of electrons when neutral. So it's probably an ion there, and the binding that remains, 2.39 eV (40% of the kick), includes the cost of making it neutral. As an ion, it may leave after a weaker kick."]}, "run_times": ["r²SCAN relaxation in VASP (116 atoms): 777 s on 32 vCPUs (Intel Xeon).", "single point in VASP (r²SCAN), 10 runs (115 to 116 atoms): 130 to 895 s each on 32 vCPUs (AMD EPYC, Intel Xeon).", "single points of a free atom or molecule in VASP, in several spin states (r²SCAN), 2 runs (1 atoms): 31 to 45 s each on 16 vCPUs (AMD EPYC).", "a leg of a r²SCAN trajectory in VASP, 4 runs (116 atoms): 2,220 to 3,451 s each on 32 vCPUs (AMD EPYC, Intel Xeon).", "PBEsol relaxation in VASP (116 atoms): 335 s on 32 vCPUs (Intel Xeon).", "a leg of a PBEsol trajectory in VASP, 2 runs (116 atoms): 1,165 to 1,574 s each on 32 vCPUs (Intel Xeon).", "single point in VASP (PBEsol), 2 runs (115 atoms): 196 to 208 s each on 32 vCPUs (AMD EPYC, Intel Xeon).", "single points of a free atom or molecule in VASP, in several spin states (PBEsol) (1 atoms): 23 s on 16 vCPUs (Intel Xeon).", "RPBE relaxation in VASP (116 atoms): 640 s on 32 vCPUs (Intel Xeon).", "a leg of a RPBE trajectory in VASP, 3 runs (116 atoms): 1,036 to 1,542 s each on 32 vCPUs (AMD EPYC).", "single point in VASP (RPBE), 3 runs (115 atoms): 166 to 251 s each on 32 vCPUs (AMD EPYC, Intel Xeon).", "single points of a free atom or molecule in VASP, in several spin states (RPBE) (1 atoms): 14 s on 16 vCPUs (Intel Xeon).", "single points in VASP (r²SCAN, r²SCAN+rVV10, PBEsol, RPBE), 2 runs (115 to 116 atoms): 281 to 705 s each on 32 vCPUs (AMD EPYC).", "single points of a free atom or molecule in VASP, in several spin states (r²SCAN, r²SCAN+rVV10, PBEsol, RPBE) (1 atoms): 41 s on 16 vCPUs (AMD EPYC).", "r²SCAN single point in VASP, with Bader's charges by critic2 (116 atoms): 242 s on 32 vCPUs (AMD EPYC).", "single points in VASP (r²SCAN, HSE06), 2 runs (115 to 116 atoms): 793 to 1,822 s each on 32 vCPUs (AMD EPYC).", "single points of a free atom or molecule in VASP, in several spin states (r²SCAN, HSE06) (1 atoms): 42 s on 16 vCPUs (Intel Xeon)."]}